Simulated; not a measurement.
{"formula": "Y2Pt4Al3Sn", "space_group": "P-4m2", "property": "relaxed structure and formation energy", "method": {"name": "r²SCAN", "program": "our DFT code", "known_error": "On alloys and other crystals with few anions or none in our tests, it missed measured formation enthalpies by 0.05 eV per atom and volumes by 1.5% on average. Its competing phases and elements may have used any of our builds. Put on one zero, their energies agreed within 0.13 meV per atom in nine of ten, but about one magnetic run in fifty ended in another state."}, "notes": ["A learned potential took the relaxation's first steps, and DFT finished it. No distortion of lower symmetry was looked for, except any that an order of spins or orbitals brings, so the crystal may be unstable against one.", "The values with spin–orbit coupling rest on a further run, with no atom moved. All the others leave it out. In our tests on six compounds, our DFT code and VASP differed by 0.01 eV per atom on average in the coupling's effect on the formation energy.", "The hull is built from a list of measured and predicted phases of these elements, in the same method. Most of those were relaxed by a learned potential and then loosely by DFT, which in a few left the potential's cell as it was.", "In our tests the cohesive energies of 22 transition metals missed by 0.4 eV per atom on average, and a compound carries its elements' errors in proportion.", "The states at the Fermi level are averaged over about 0.1 eV.", "A label such as Pt1 counts that element's sites, in the structure's order.", "The formation energy is relative to hcp Y (ferromagnetic in r²SCAN, unlike the real metal; the moments lower that metal by about 40 meV per Y atom), fcc Pt, fcc Al and grey Sn.", "Our list of phases has no other structure of this formula, so none was compared.", "r²SCAN puts grey tin, the reference for Sn, about 0.1 eV per atom too far below white tin, the metal (against the real difference in Mehl et al., arXiv:2010.07168). So a metal's formation energy can be about 0.1 eV too high for each Sn atom, as our fit to measured intermetallics also finds, with a wide scatter. That changes its energy above the hull only where elemental Sn is a competing phase."], "values": {"formation_energy_eV_per_atom": -1.123, "energy_above_hull_meV_per_atom": 69, "cohesive_energy_eV_per_atom": 5.62, "band_gap_eV": 0.0, "states_at_fermi_level_per_eV_per_atom": 0.43, "unenhanced_sommerfeld_coefficient_mJ_per_K2_per_mol_of_atoms": 1.02, "density_g_per_cm3": 10.15, "volume_Å3_per_atom": 18.94, "magnetic_order": "none", "formation_energy_with_spin_orbit_eV_per_atom": -1.106, "band_gap_with_spin_orbit_eV": 0.0, "states_at_fermi_level_with_spin_orbit_per_eV_per_atom": 0.44, "dimensions_of_bonding": 3, "is_polar": false, "nearest_neighbours_Å": {"Pt–Al": 2.41, "Pt–Sn": 2.64, "Y–Pt": 3.17}, "neighbours": {"Y": "8 Pt (4 at 3.17 and 4 at 3.38 Å), 6 Al (4 at 3.23 and 2 at 3.45 Å) and 2 Sn at 3.45 Å", "Pt1 and Pt2": "4 Al at 2.50 Å, 4 Pt at 2.96 Å and 4 Y at 3.38 Å [distorted cuboctahedron]", "Pt3": "3 Al (1 at 2.41 and 2 at 2.64 Å), 2 Sn at 2.64 Å and 4 Y at 3.17 Å", "Al1": "4 Pt at 2.64 Å, 4 Sn at 2.96 Å and 4 Y at 3.45 Å [distorted cuboctahedron]", "Al2": "5 Pt (1 at 2.41 and 4 at 2.50 Å) and 4 Y at 3.23 Å", "Sn": "4 Pt at 2.64 Å, 4 Al at 2.96 Å and 4 Y at 3.45 Å [distorted cuboctahedron]"}, "lowest_mixture_of_other_formulas": [{"formula": "YPt3Al2", "space_group": "P6_3/mmc", "share_of_atoms": 0.3, "formation_energy_eV_per_atom": -1.257, "structure_is_from": "OQMD"}, {"formula": "YPtSn", "space_group": "P-62m", "share_of_atoms": 0.3, "formation_energy_eV_per_atom": -1.183, "structure_is_by_analogy": true}, {"formula": "Y3Pt5Al6", "space_group": "Immm", "share_of_atoms": 0.233, "formation_energy_eV_per_atom": -1.199, "structure_is_from": "our own calculations"}, {"formula": "Pt2Al3", "space_group": "P-3m1", "share_of_atoms": 0.167, "formation_energy_eV_per_atom": -1.083, "structure_is_from": "the Materials Project"}], "energy_above_that_mixture_meV_per_atom": 69}, "structure": {"cell": {"a": 4.193, "c": 10.773}, "sites": [["Y", "2g", 0, 0.5, 0.2462], ["Pt", "1a", 0, 0, 0], ["Pt", "1b", 0.5, 0.5, 0], ["Pt", "2g", 0, 0.5, 0.6494], ["Al", "1c", 0.5, 0.5, 0.5], ["Al", "2g", 0, 0.5, 0.8734], ["Sn", "1d", 0, 0, 0.5]], "relaxed_in": "r²SCAN", "before_relaxation": {"source": "a calculated one from the Alexandria database", "space_group": "P-4m2", "cell": {"a": 4.181, "c": 10.994}, "sites": [["Y", "2g", 0, 0.5, 0.2467], ["Pt", "1a", 0, 0, 0], ["Pt", "1b", 0.5, 0.5, 0], ["Pt", "2g", 0, 0.5, 0.6513], ["Al", "1c", 0.5, 0.5, 0.5], ["Al", "2g", 0, 0.5, 0.8724], ["Sn", "1d", 0, 0, 0.5]]}}, "notes_on_the_results": {"notes": ["No lower state came from starting with parallel or opposed spins. The first, coarse run had moments, which died in the relaxation."]}, "run_times": {"relaxation_and_ground_state": ["The learned potential PET-MAD, first guess at the structure, which DFT may not use (10 atoms): 12 s on 4 vCPUs (AMD EPYC).", "Our DFT code, r²SCAN single point, 9 runs (10 atoms): from 9 s (196 k-points, light settings) to 20 s (432 k-points) on 4 vCPUs (AMD EPYC), summing to 2.2 min.", "Our DFT code, r²SCAN single point, 3 runs (20 atoms, spin-polarised, light settings): from 22 s (108 k-points) to 25 s (128 k-points) on 16 vCPUs, summing to 72 s.", "Our DFT code, r²SCAN relaxation, 3 runs (10 atoms): from 13 s (432 k-points, 6 steps) to 30 s (196 k-points, spin-polarised, 10 steps) on 16 vCPUs (AMD EPYC), summing to 68 s.", "Our DFT code, r²SCAN single point with band energies (10 atoms, 256 k-points, bands at 115 k-points): 12 s on 16 vCPUs (AMD EPYC).", "Our DFT code, r²SCAN single point with density of states (10 atoms, 147 k-points, 1,176-point k-mesh for the density of states): 22 s on 4 vCPUs (AMD EPYC).", "Our DFT code, r²SCAN+SOC single point with density of states (10 atoms, 147 k-points, 1,176-point k-mesh for the density of states): 50 s on 16 vCPUs (Intel Xeon).", "Together these used 65 vCPU-minutes."]}}